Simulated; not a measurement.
{"material": "MoTeS on Mo₀.₇₅W₀.₂₅Te₂", "family": "stacked monolayers of transition-metal dichalcogenides", "design": {"first": "Mo0.75W0.25Te2", "second": "MoTeS"}, "what": "The band offsets of one monolayer on another. The barrier for an electron is the second sheet's conduction edge less the first's, and for a hole the first's valence edge less the second's. Where a sheet's two faces are of different elements, the one named last faces the other sheet. A polar sheet's free structure may be given either way up. No sheet's stability was tested. Structures are Cartesian, in Å.", "method": "Each free sheet is relaxed in r²SCAN+rVV10 within its structure type, after a rough relaxation in PBEsol. Its band edges against the vacuum are HSE06's, with r²SCAN's shift by spin–orbit coupling. A slightly strained common cell, relaxed in r²SCAN+rVV10, adds the dipole that joining makes. It stands for a twisted or incommensurate stack, on which the spacing and binding depend. The sheets' mixing of states and screening of each other are left out, as are excitons, and an alloy is one ordered cell. All is in VASP, without spin polarisation.", "check_against_measurements": {"summary": "Five measured barriers for electrons, all between dichalcogenides of Mo, W or Pt, were missed by 0.07 eV on average, and the difference between two that share a sheet by 0.13 eV, against 0.29 for predicting no change. Three are differences of excitons' energies that neglect their binding, so are probably too small (Baranowski 2017, Catanzaro 2023, Zhao 2024), one is converted from a valence offset (Li 2021, with Goryca 2019's gaps), and the only one from tunnelling spectra was missed by 0.26 eV (Zhang 2025). No polar sheet, no sheet of Zr, Hf or Pd, and no gap or binding energy was checked.", "properties": {"barrier for electrons": {"bar": "missed, with only five measured junctions and four independent changes, where it asks for six of each (their error in a change was 0.13 eV, against 0.29 for predicting none)", "least_change_taken_as_resolved": "0.3 eV"}}, "failed": {"barrier for holes": "an error in a change of 1.12 eV, against a bar of 0.35 and 1.07 for predicting no change, mostly through three doubtful measurements among nine"}}, "warnings": ["The telluride alloy is in its prismatic form. Grown crystals with over about 8% of W are distorted semimetals instead (Rhodes et al., arXiv:1610.02480)."], "first": {"name": "Mo0.75W0.25Te2", "formula": "Mo3WTe8", "structure_type": "trigonal prisms, with the metals ordered in a 2×2 cell", "edges_against_the_facing_vacuum_eV": {"r2SCAN": {"valence": -4.986, "conduction": -3.826}, "HSE06": {"valence": -5.167, "conduction": -3.675}, "HSE06_with_spin_orbit_shift": {"valence": -5.002, "conduction": -3.675}}, "edges_in_this_cell's_zone": ["K", "K"], "gap_eV": 1.328, "least_direct_gap_eV": 1.328, "vacuum_rise_from_far_to_facing_side_eV": 0.0, "before_relaxing": {"symbols": ["Te", "Mo", "Te", "Te", "Mo", "Te", "Te", "Mo", "Te", "Te", "W", "Te"], "cell": [[7.1788, 0.0, 0.0], [-3.5894, 6.217023, 0.0], [0.0, 0.0, 17.58497]], "positions": [[0.0, 2.072341, 7.0], [0.0, 0.0, 8.792485], [0.0, 2.072341, 10.58497], [-1.7947, 5.180853, 7.0], [-1.7947, 3.108512, 8.792485], [-1.7947, 5.180853, 10.58497], [3.5894, 2.072341, 7.0], [3.5894, 0.0, 8.792485], [3.5894, 2.072341, 10.58497], [1.7947, 5.180853, 7.0], [1.7947, 3.108512, 8.792485], [1.7947, 5.180853, 10.58497]]}, "relaxed": {"symbols": ["Te", "Mo", "Te", "Te", "Mo", "Te", "Te", "Mo", "Te", "Te", "W", "Te"], "cell": [[7.085791, 0.0, 0.0], [-3.542896, 6.136475, 0.0], [0.0, 0.0, 17.594649]], "positions": [[-0.000804, 2.045028, 7.001864], [-3.540286, 6.134969, 8.797324], [-0.000804, 2.045028, 10.592785], [-1.771448, 5.113729, 7.0], [-1.771448, 3.071251, 8.797324], [-1.771448, 5.113729, 10.594649], [3.543699, 2.045028, 7.001864], [-0.00261, 6.134969, 8.797324], [3.543699, 2.045028, 10.592785], [1.771448, 5.114657, 7.001864], [1.771448, 3.068238, 8.797324], [1.771448, 5.114657, 10.592785]]}}, "second": {"name": "MoTeS", "formula": "MoTeS", "structure_type": "trigonal prisms, like MoS₂", "edges_against_the_facing_vacuum_eV": {"r2SCAN": {"valence": -6.036, "conduction": -4.918}, "HSE06": {"valence": -6.316, "conduction": -4.807}, "HSE06_with_spin_orbit_shift": {"valence": -6.302, "conduction": -4.812}}, "edges_in_this_cell's_zone": ["0.06 Å⁻¹ from Γ", "K"], "gap_eV": 1.49, "least_direct_gap_eV": 1.747, "vacuum_rise_from_far_to_facing_side_eV": 1.564, "before_relaxing": {"symbols": ["S", "Mo", "Te"], "cell": [[3.1571, 0.0, 0.0], [-1.57855, 2.734129, 0.0], [0.0, 0.0, 17.622371]], "positions": [[-0.0, 1.822753, 7.0], [0.0, 0.0, 8.576602], [-0.0, 1.822753, 10.622371]]}, "relaxed": {"symbols": ["S", "Mo", "Te"], "cell": [[3.353592, 0.0, 0.0], [-1.676796, 2.904296, 0.0], [0.0, 0.0, 17.358721]], "positions": [[-0.0, 1.936197, 7.0], [-0.0, 0.0, 8.468787], [-0.0, 1.936197, 10.358721]]}}, "alignment": "type II, with electrons in MoTeS and holes in Mo₀.₇₅W₀.₂₅Te₂, 0.41 eV apart", "barriers_from_first_into_second_eV": {"electron": -0.921, "hole": 1.083}, "stack": {"principal_strains": [[-0.0074, -0.0074], [0.0075, 0.0075]], "spacing_A": 3.56, "rigid_binding_meV_per_A2": 18.0, "rise_of_second_sheet_by_the_dipole_eV": 0.216, "before_relaxing": {"symbols": ["Te", "Mo", "Te", "Te", "Mo", "Te", "Te", "Mo", "Te", "Te", "W", "Te", "Te", "Mo", "Te", "Te", "Mo", "Te", "Te", "Mo", "Te", "Te", "W", "Te", "Te", "Mo", "Te", "Te", "Mo", "Te", "Te", "Mo", "Te", "Te", "W", "Te", "S", "Mo", "Te", "S", "Mo", "Te", "S", "Mo", "Te", "S", "Mo", "Te", "S", "Mo", "Te", "S", "Mo", "Te", "S", "Mo", "Te", "S", "Mo", "Te", "S", "Mo", "Te", "S", "Mo", "Te", "S", "Mo", "Te", "S", "Mo", "Te", "S", "Mo", "Te"], "cell": [[12.182587, 0.0, 0.0], [-6.091293, 10.55043, 0.0], [0.0, 0.0, 24.44537]], "positions": [[2.029971, 7.034418, 7.001864], [6.089799, 10.547839, 8.797324], [2.029971, 7.034418, 10.592785], [5.076078, 8.792025, 7.0], [3.048639, 8.792025, 8.797324], [5.076078, 8.792025, 10.594649], [2.029971, 3.516012, 7.001864], [6.089799, 7.03621, 8.797324], [2.029971, 3.516012, 10.592785], [5.076999, 5.275214, 7.001864], [3.045648, 5.275214, 8.797324], [5.076999, 5.275214, 10.592785], [2.029971, 0.000798, 7.001864], [6.089799, 3.514219, 8.797324], [2.029971, 0.000798, 10.592785], [5.076078, 1.758405, 7.0], [3.048638, 1.758405, 8.797324], [5.076078, 1.758405, 10.594649], [8.121265, 7.032822, 7.001864], [6.089798, 0.00259, 8.797324], [8.121265, 7.032822, 10.592785], [-1.014294, 8.792024, 7.001864], [-3.045646, 8.792024, 8.797324], [-1.014294, 8.792024, 10.592785], [8.121264, 3.517608, 7.001864], [-0.001494, 7.031029, 8.797324], [8.121264, 3.517608, 10.592785], [-1.015215, 5.275215, 7.0], [-3.042655, 5.275215, 8.797324], [-1.015215, 5.275215, 10.594649], [2.029972, 10.549632, 7.001864], [-0.001495, 3.5194, 8.797324], [2.029972, 10.549632, 10.592785], [-1.014294, 1.758404, 7.001864], [9.136941, 1.758404, 8.797324], [-1.014294, 1.758404, 10.592785], [8.744099, 1.252096, 14.086649], [10.149782, 2.604715, 15.555436], [8.744099, 1.252096, 17.44537], [6.401294, 3.68681, 14.086649], [7.806977, 5.039429, 15.555436], [6.401294, 3.68681, 17.44537], [5.464172, 0.440524, 14.086649], [6.869855, 1.793143, 15.555436], [5.464172, 0.440524, 17.44537], [4.058489, 6.121525, 14.086649], [5.464172, 7.474144, 15.555436], [4.058489, 6.121525, 17.44537], [3.121367, 2.875239, 14.086649], [4.52705, 4.227858, 15.555436], [3.121367, 2.875239, 17.44537], [-3.907048, 10.179382, 14.086649], [3.589927, 0.981572, 15.555436], [-3.907048, 10.179382, 17.44537], [1.715684, 8.556239, 14.086649], [3.121367, 9.908858, 15.555436], [1.715684, 8.556239, 17.44537], [0.778562, 5.309953, 14.086649], [2.184245, 6.662572, 15.555436], [0.778562, 5.309953, 17.44537], [-0.158561, 2.063667, 14.086649], [1.247122, 3.416286, 15.555436], [-0.158561, 2.063667, 17.44537], [4.995611, 9.367811, 14.086649], [0.31, 0.17, 15.555436], [4.995611, 9.367811, 17.44537], [-1.564243, 7.744668, 14.086649], [-0.15856, 9.097287, 15.555436], [-1.564243, 7.744668, 17.44537], [9.681221, 4.498382, 14.086649], [-1.095683, 5.851001, 15.555436], [9.681221, 4.498382, 17.44537], [7.338416, 6.933096, 14.086649], [-3.438488, 8.285715, 15.555436], [7.338416, 6.933096, 17.44537]]}, "relaxed": {"symbols": ["Te", "Mo", "Te", "Te", "Mo", "Te", "Te", "Mo", "Te", "Te", "W", "Te", "Te", "Mo", "Te", "Te", "Mo", "Te", "Te", "Mo", "Te", "Te", "W", "Te", "Te", "Mo", "Te", "Te", "Mo", "Te", "Te", "Mo", "Te", "Te", "W", "Te", "S", "Mo", "Te", "S", "Mo", "Te", "S", "Mo", "Te", "S", "Mo", "Te", "S", "Mo", "Te", "S", "Mo", "Te", "S", "Mo", "Te", "S", "Mo", "Te", "S", "Mo", "Te", "S", "Mo", "Te", "S", "Mo", "Te", "S", "Mo", "Te", "S", "Mo", "Te"], "cell": [[12.182587, 0.0, 0.0], [-6.091293, 10.55043, 0.0], [0.0, 0.0, 24.515765]], "positions": [[2.02945, 7.035175, 7.002549], [6.088549, 10.547475, 8.804791], [2.030315, 7.033046, 10.616717], [5.076085, 8.79191, 7.0], [3.047806, 8.791007, 8.806472], [5.07675, 8.786964, 10.608665], [2.029376, 3.515192, 7.002386], [6.090688, 7.034901, 8.805368], [2.026311, 3.516602, 10.614588], [5.077937, 5.275294, 7.002338], [3.045971, 5.275162, 8.808732], [5.081323, 5.272286, 10.614946], [2.029422, 0.001504, 7.001985], [6.090347, 3.513889, 8.806102], [2.0281, 0.005635, 10.605102], [5.075946, 1.758364, 7.000347], [3.049185, 1.760476, 8.805695], [5.075951, 1.762018, 10.617543], [8.120953, 7.032096, 7.00219], [6.089479, 0.003821, 8.806469], [8.126011, 7.031776, 10.609449], [-1.013433, 8.791924, 7.002464], [-3.044328, 8.79258, 8.807402], [-1.010746, 8.796637, 10.613876], [8.120953, 3.518391, 7.002522], [-0.001392, 7.030733, 8.807885], [8.120874, 3.517344, 10.617249], [-1.015077, 5.275213, 7.000522], [-3.041311, 5.27409, 8.806468], [-1.015634, 5.275916, 10.618596], [2.0295, 10.548651, 7.002502], [-0.00253, 3.520068, 8.806952], [2.027505, 10.547122, 10.615552], [-1.013336, 1.758254, 7.002301], [9.135298, 1.757773, 8.807955], [-1.018967, 1.756574, 10.610933], [8.746124, 1.254765, 14.170558], [10.15022, 2.604877, 15.634409], [8.744012, 1.251867, 17.514574], [6.399087, 3.686822, 14.168142], [7.806554, 5.038241, 15.633879], [6.401545, 3.686881, 17.51422], [5.466931, 0.436143, 14.171225], [6.869698, 1.7933, 15.633056], [5.463837, 0.440478, 17.514685], [4.05333, 6.12458, 14.171719], [5.462783, 7.474809, 15.635882], [4.059046, 6.121575, 17.514846], [3.124507, 2.874402, 14.172475], [4.527729, 4.228511, 15.634061], [3.121225, 2.8751, 17.514984], [-3.905145, 10.175827, 14.184161], [3.591352, 0.981399, 15.634984], [-3.907197, 10.179502, 17.515634], [1.715008, 8.5575, 14.16958], [3.120007, 9.910096, 15.635125], [1.715798, 8.556199, 17.514638], [0.779999, 5.311474, 14.168969], [2.183619, 6.66366, 15.635291], [0.778548, 5.309678, 17.514614], [-0.153815, 2.067263, 14.177692], [1.248941, 3.416935, 15.635507], [-0.158363, 2.063184, 17.5152], [4.993187, 9.371745, 14.182287], [0.310364, 0.170526, 15.636391], [4.99593, 9.367752, 17.515765], [-1.564552, 7.739105, 14.173485], [-0.159196, 9.096562, 15.634754], [-1.564673, 7.744848, 17.51511], [-2.50061, 4.499384, 14.169106], [-1.095522, 5.849597, 15.635002], [-2.501323, 4.49834, 17.514356], [7.332222, 6.933025, 14.179118], [-3.438802, 8.284077, 15.63632], [7.33829, 6.933199, 17.51537]]}}, "run_times": ["r²SCAN+rVV10 relaxation of a free sheet in VASP, on 5×5 k-points (12 atoms): 1,678 s on 16 vCPUs (AMD EPYC).", "r²SCAN and HSE06 bands of a free sheet in VASP, on 6×6 k-points (12 atoms): 240 s on 60 vCPUs (AMD EPYC).", "r²SCAN bands of a free sheet with spin–orbit coupling in VASP, on 6×6 k-points (12 atoms): 184 s on 60 vCPUs (Intel Xeon).", "r²SCAN+rVV10 relaxation of a free sheet in VASP, on 10×10 k-points (3 atoms): 472 s on 16 vCPUs (Intel Xeon).", "r²SCAN and HSE06 bands of a free sheet in VASP, on 18×18 k-points (3 atoms): 262 s on 16 vCPUs (Intel Xeon).", "r²SCAN bands of a free sheet with spin–orbit coupling in VASP, on 36×36 k-points (3 atoms): 470 s on 16 vCPUs (Intel Xeon).", "r²SCAN+rVV10 search for the stack's spacing in VASP, on 2×2 k-points (75 atoms): 3,140 s on 60 vCPUs (AMD EPYC).", "r²SCAN+rVV10 relaxation of the stack in VASP, on 2×2 k-points (75 atoms): 1,436 s on 60 vCPUs (AMD EPYC).", "r²SCAN+rVV10 energy and dipole of the stack in VASP, on 2×2 k-points (75 atoms): 835 s on 60 vCPUs (AMD EPYC).", "r²SCAN+rVV10 energy and dipole of the stack's lower sheet in VASP, on 2×2 k-points (36 atoms): 732 s on 60 vCPUs (AMD EPYC).", "r²SCAN+rVV10 energy and dipole of the stack's upper sheet in VASP, on 2×2 k-points (39 atoms): 633 s on 60 vCPUs (AMD EPYC)."]}